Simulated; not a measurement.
{"formula": "La4MgTi3O12", "space_group": "P-1", "property": "electronic permittivity and Born charges", "method": {"name": "HSE06 perturbation theory, with the ions held, on the structure from r²SCAN+U (U = 1.4 eV on Ti), in its magnetic order", "program": "dft", "known_error": "In our tests of HSE06 on 15 magnetic insulators, beside four in which it gave no value or didn't finish, the electronic permittivity was typically 6% from the measured one, and no crystal's mean error was much over 10%, except in two compounds of Eu, whose values were 20 and 51% too high."}, "notes": ["The indices and the reflectance, at normal incidence, hold well below the gap and above the vibrations, and the polarisability is by Clausius and Mossotti's relation. A single permittivity is a mean over directions, and the single index and the reflectance follow from the mean electronic permittivity. The principal indices are listed lowest first, and the birefringence is their spread.", "Tensors have x along a and y in the plane of a and b, and a Born tensor is that of the atom at its site's listed position, with a row for each direction of the field. An element's sites are numbered in the structure's order.", "The structure's stability wasn't tested in HSE06.", "The remaining notes are on the crystal's structure and ground state.", "r²SCAN+U can choose the wrong magnetic order, or give one to a crystal that really has none.", "A U can give moments to a compound with one d electron that really has none, as it does the metal SrVO₃, and VO₂, whose ions really pair."], "caution": "Some of these results are doubtful; see the notes after them.", "structure": {"cell": {"a": 5.6, "b": 5.631, "c": 7.894, "alpha": 89.15, "beta": 90, "gamma": 89.62}, "sites": [["La", "2i", 0.0107, 0.4543, 0.2476], ["La", "2i", 0.496, 0.9628, 0.2489], ["Mg", "1a", 0, 0, 0], ["Ti", "1b", 0, 0, 0.5], ["Ti", "1e", 0.5, 0.5, 0], ["Ti", "1h", 0.5, 0.5, 0.5], ["O", "2i", 0.0812, 0.9836, 0.7463], ["O", "2i", 0.2243, 0.7058, 0.0419], ["O", "2i", 0.2115, 0.6989, 0.4575], ["O", "2i", 0.2952, 0.204, 0.4574], ["O", "2i", 0.2929, 0.2215, 0.0432], ["O", "2i", 0.4191, 0.4868, 0.7569]], "relaxed_in": "r²SCAN+U (U = 1.4 eV on Ti)", "starting_structure": "a calculated one from the Materials Project"}, "values": {"electronic_permittivity": 4.94, "refractive_index": 2.22, "principal_refractive_indices": [2.198, 2.209, 2.262], "birefringence": 0.064, "reflectance_below_the_gap": 0.144, "electronic_polarisability_Å3_per_formula_unit": 33.7, "electronic_permittivity_tensor": [[4.88, 0, 0.01], [0, 4.87, -0.1], [0.01, -0.1, 5.08]], "born_charges_e": [{"site": "La1", "mean": 4.24, "tensor": [[4.68, 0.42, -0.11], [0.12, 3.92, -0.16], [0.05, -0.21, 4.12]]}, {"site": "La2", "mean": 4.25, "tensor": [[4.09, -0.21, -0.12], [-0.2, 4.51, -0.03], [0.13, 0.08, 4.16]]}, {"site": "Mg", "mean": 2.39, "tensor": [[2.45, -0.12, 0.11], [0.01, 2.44, 0.05], [-0.05, 0.07, 2.29]]}, {"site": "Ti1", "mean": 3.43, "tensor": [[3.61, 0.22, 0.25], [0.19, 3.1, -0.12], [0.03, 0.08, 3.59]]}, {"site": "Ti2", "mean": 5.38, "tensor": [[5.06, -0.13, 0.14], [0.3, 4.83, 0.05], [-0.12, 0.2, 6.25]]}, {"site": "Ti3", "mean": 3.7, "tensor": [[4.26, -0.41, 0.29], [-0.57, 3.8, 0.04], [0.4, 0.19, 3.03]]}, {"site": "O1", "mean": -2.61, "tensor": [[-2.78, -0.29, -0.29], [-0.28, -2.31, 0.18], [-0.27, 0.1, -2.73]]}, {"site": "O2", "mean": -2.66, "tensor": [[-3.05, 0.36, 0.17], [0.36, -2.52, -0.1], [0.25, -0.06, -2.42]]}, {"site": "O3", "mean": -2.65, "tensor": [[-2.94, 0.58, -0.12], [0.73, -2.85, -0.18], [-0.19, -0.13, -2.16]]}, {"site": "O4", "mean": -2.57, "tensor": [[-2.76, -0.56, 0.09], [-0.56, -2.86, -0.1], [0.08, -0.12, -2.07]]}, {"site": "O5", "mean": -2.7, "tensor": [[-2.5, -0.33, 0.22], [-0.37, -3.06, 0.38], [0.29, 0.36, -2.55]]}, {"site": "O6", "mean": -2.75, "tensor": [[-2.42, 0.26, -0.24], [0.25, -1.91, -0.01], [-0.46, -0.28, -3.92]]}]}, "ground_state": {"method": "r²SCAN+U", "program": "dft", "energy_above_hull_meV_per_atom": 2, "magnetic_order": "ferromagnetic", "kind_of_order_is_decided_in_this_method": false}, "notes_on_the_results": {"notes": ["Where the gap without exact exchange is narrow or closed, as it is here, HSE06's electronic permittivity can be far off.", "The remaining notes are on the crystal's structure and ground state.", "Learned potentials relaxed some other structures of this formula and put them higher, and DFT didn't calculate them, so one may still be lower.", "The magnetic order is undecided, since the lowest states are too close to rank with confidence.", "The gap depends on the order: in r²SCAN+U and on the same k-points, another state, with opposed spins and no net moment, has a gap that is 0.09 eV wider."]}, "run_times": {"this_property": ["HSE06 single point (20 atoms, 36 k-points, spin-polarised): 12 min on 16 vCPUs (AMD EPYC).", "HSE06 DFPT permittivity and Born charges with their ground state (20 atoms, 36 k-points, further k-points of its own for the field's response, spin-polarised): 16 min on 32 vCPUs (Intel Xeon).", "Together these used 11 vCPU-hours."]}}